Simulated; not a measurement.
{"formula": "Ra2FeTaO6", "space_group": "Fm-3m", "property": "band gap", "method": {"name": "HSE06, without phonons or spin–orbit coupling, but for the values that name the coupling", "program": "dft", "known_error": "In our tests on 44 magnetic insulators of 3d metals, HSE06 missed the measured gap, mostly an edge of absorption, by 0.7 eV on average, and was usually too wide."}, "notes": ["Whether the gap is direct is judged in the zone of the magnetic cell, which is twice as large as the crystal's primitive cell and folds its bands.", "Excitations within a partly filled d shell can absorb light far below this gap.", "That is with the moments along c, and is only an estimate, since a magnet's band edges may be other states in the two methods.", "The remaining notes are on the crystal's structure and ground state.", "Nearly all the compounds of Ra from which the hull is built are copies of like elements' compounds, so a missing competing phase is likelier than usual.", "r²SCAN+U can choose the wrong magnetic order, or give one to a crystal that really has none."], "structure": {"cell": {"a": 8.226}, "sites": [["Ra", "8c", 0.25, 0.25, 0.25], ["Fe", "4a", 0, 0, 0], ["Ta", "4b", 0.5, 0.5, 0.5], ["O", "24e", 0.2552, 0, 0]], "relaxed_in": "r²SCAN+U (U = 2.5 eV on Fe)", "starting_structure": "a guess, made by putting other elements into another crystal's structure, with its cell estimated from like compounds, by learned potentials and a fit to DFT's volumes"}, "values": {"band_gap_eV": 3.21, "gap_type": "indirect, but nearly direct", "least_direct_gap_eV": 3.22, "band_gap_with_spin_orbit_eV": 3.09, "sizes_of_the_largest_moments_within_atomic_spheres_μB": {"Fe": 4.11}}, "ground_state": {"method": "r²SCAN+U", "program": "dft", "energy_above_hull_meV_per_atom": 0, "band_gap_eV": 2.31, "band_gap_with_spin_orbit_eV": 2.19, "magnetic_order": "antiferromagnetic"}, "notes_on_the_results": {"notes": ["The gap with spin–orbit coupling is HSE06's, less the 0.12 eV that the coupling takes from the gap in r²SCAN+U on this structure."]}, "run_times": {"this_property": ["HSE06 single point with band energies (20 atoms, 25 k-points, bands at 3 k-points, spin-polarised): 39 s on 32 vCPUs (Intel Xeon)."]}}